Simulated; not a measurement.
{"formula": "CdNi2F6", "space_group": "P4_2/mnm", "property": "altermagnetism and spin splitting", "method": {"name": "r²SCAN+U (U = 2.4 eV on Ni)", "program": "dft", "known_error": "Its classing of a given order agreed with a second analysis for all 137 antiferromagnets in our tests, so it is as sure as the calculated order and structure."}, "notes": ["The remaining notes are on the crystal's structure and ground state.", "In our tests on five chlorides and bromides, the gap in r²SCAN with a U was up to 1.5 eV too narrow. We have tested no fluoride, whose gap may be several eV too narrow.", "r²SCAN+U can choose the wrong magnetic order, or give one to a crystal that really has none."], "structure": {"cell": {"a": 4.822, "c": 9.609}, "sites": [["Cd", "2a", 0, 0, 0], ["Ni", "4e", 0, 0, 0.3323], ["F", "4f", 0.3203, 0.3203, 0], ["F", "8j", 0.2947, 0.2947, 0.3195]], "relaxed_in": "r²SCAN+U (U = 2.4 eV on Ni)", "starting_structure": "a calculated one from the Alexandria database"}, "values": {"is_altermagnet": false, "largest_spin_moment_within_a_sphere_μB": 1.75, "best_other_order_less_best_altermagnet_meV_per_magnetic_atom": -3.1}, "ground_state": {"method": "r²SCAN+U", "program": "dft", "energy_above_hull_meV_per_atom": 31, "magnetic_order": "antiferromagnetic"}, "notes_on_the_results": {"notes": ["In the calculated order, spins are opposed in all of the Ni–Ni pairs at 3.22 Å and in all at 3.76 Å. The real crystal's pattern can be another.", "It isn't an altermagnet, since an inversion takes one spin's atoms to the other's, which makes the two spins' bands the same at every k-point. Of the orders that were searched, the best altermagnet lies 3.1 meV per Ni higher. That compares the best order of each sort on the structure and k-points of the search's rougher runs, and so leaves out what each gains by relaxing."]}}